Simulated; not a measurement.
{"formula": "Ti3SnO7", "space_group": "P2_1/m", "property": "Seebeck coefficient against doping and temperature", "of": {"carriers": "holes"}, "method": {"name": "Boltzmann equation at a constant relaxation time, on r²SCAN's bands with spin–orbit coupling", "program": "The DFT code and BoltzTraP2 26.3.1", "known_error": "In our only tests with gaps over 1 eV in r²SCAN, on three oxides and TiCoSb, whose gaps reach 2.2 eV, it fell short of all 14 measured coefficients, typically by a third. Our checks add no k-points between the lines that a note describes, so a value can occasionally be off by several times what they show, above all where many bands cross near an edge, as in a supercell."}, "notes": ["Each mass is that of one parabolic band with as many holes and the same conductivity or Seebeck coefficient.", "While one sign of carrier conducts, the coefficient depends on how the relaxation time changes with energy, and not on its length. The second set of values has scattering in proportion to the density of states, which in doped crystals missed measurements by more, nearly always falling short, and sometimes had the wrong sign.", "The highest power factor is sought among the dopings of 10¹⁷ to 10²¹ per cm³ that give the coefficient the carriers' own sign, and leave the Fermi level within 0.5 eV of the gap.", "Doping only moves the Fermi level in the static crystal's bands, which is crude at 10²¹ per cm³. Phonon drag and polarons are left out, and whether the crystal can be so doped or so heated isn't calculated.", "The remaining notes are on the crystal's structure and ground state.", "The gap in r²SCAN is typically 20 to 30% too narrow, by our tests."], "caution": "Some of these results are doubtful; see the notes after them.", "structure": {"cell": {"a": 6.561, "b": 3.779, "c": 10.748, "beta": 97.94}, "sites": [["Ti", "2e", 0.0485, 0.25, 0.3951], ["Ti", "2e", 0.1942, 0.25, 0.0649], ["Ti", "2e", 0.7497, 0.25, 0.156], ["Sn", "2e", 0.5007, 0.25, 0.6385], ["O", "2e", 0.0688, 0.25, 0.2169], ["O", "2e", 0.2397, 0.25, 0.8818], ["O", "2e", 0.3422, 0.25, 0.4505], ["O", "2e", 0.458, 0.25, 0.1235], ["O", "2e", 0.7484, 0.25, 0.3271], ["O", "2e", 0.8567, 0.25, 0.9806], ["O", "2e", 0.9684, 0.25, 0.5727]], "relaxed_in": "r²SCAN", "starting_structure": "a guess, made by putting other elements into another crystal's structure, and relaxing or resizing it with learned potentials"}, "values": {"net_doping_per_cm3": [1e+18, 1e+19, 1e+20, 1e+21], "seebeck_coefficient_microvolt_per_K": {"300 K": [693, 494, 297, 110], "600 K": [754, 555, 357, 160], "900 K": [780, 584, 385, 186]}, "seebeck_coefficient_with_scattering_by_density_of_states_microvolt_per_K": {"300 K": [665, 467, 271, 91], "600 K": [744, 546, 349, 161], "900 K": [797, 601, 403, 214]}, "seebeck_coefficient_by_axis_microvolt_per_K": {"best conducting": {"300 K": [696, 497, 301, 116], "600 K": [759, 560, 362, 165], "900 K": [784, 588, 390, 190]}, "second": {"300 K": [674, 476, 277, 71], "600 K": [718, 519, 320, 118], "900 K": [742, 547, 348, 147]}, "third": {"300 K": [null, null, null, 152], "600 K": [784, 586, 387, 182], "900 K": [795, 603, 404, 201]}}, "conductivity_over_relaxation_time_1e18_per_ohm_m_s": {"300 K": [0.01, 0.1, 0.99, 8.5], "600 K": [0.0077, 0.077, 0.76, 6.8], "900 K": [0.0063, 0.063, 0.62, 5.7]}, "conductivity_over_relaxation_time_by_axis_1e18_per_ohm_m_s": {"best conducting": {"300 K": [0.025, 0.25, 2.4, 21], "600 K": [0.02, 0.2, 1.9, 18], "900 K": [0.016, 0.16, 1.6, 15]}, "second": {"300 K": [0.005, 0.05, 0.48, 3.6], "600 K": [0.003, 0.03, 0.29, 2.3], "900 K": [0.0021, 0.021, 0.2, 1.7]}, "third": {"300 K": [null, null, null, 0.48], "600 K": [0.00043, 0.0043, 0.043, 0.43], "900 K": [0.0004, 0.004, 0.039, 0.38]}}, "undoped_seebeck_coefficient_microvolt_per_K": {"900 K": 80}, "undoped_seebeck_coefficient_with_scattering_by_density_of_states_microvolt_per_K": {"900 K": 209}, "undoped_seebeck_coefficient_by_axis_microvolt_per_K": {"best conducting": {"900 K": 126}, "second": {"900 K": null}, "third": {"900 K": -450}}, "undoped_conductivity_over_relaxation_time_1e18_per_ohm_m_s": {"900 K": 0.00042}, "undoped_conductivity_over_relaxation_time_by_axis_1e18_per_ohm_m_s": {"best conducting": {"900 K": 0.0011}, "second": {"900 K": 0.00015}, "third": {"900 K": 4.5e-05}}, "undoped_carriers_of_each_sign_per_cm3": {"900 K": 3.6e+16}, "fermi_level_below_the_valence_band_top_eV": {"300 K": [-0.15, -0.09, -0.03, 0.05], "600 K": [-0.36, -0.24, -0.12, 0.02], "900 K": [-0.57, -0.4, -0.22, -0.02]}, "conductivity_mass_in_electron_masses": {"300 K": [2.8, 2.8, 2.9, 3.3], "600 K": [3.7, 3.7, 3.7, 4.1], "900 K": [4.5, 4.5, 4.5, 4.9]}, "seebeck_mass_in_electron_masses": {"300 K": [4.7, 4.7, 4.6, 4.1], "600 K": [3.8, 3.8, 3.7, 3.4], "900 K": [3.1, 3.1, 3.1, 2.8]}, "highest_power_factor_over_relaxation_time_1e10_W_per_m_K2_s": {"300 K": 12, "600 K": 18, "900 K": 20}, "doping_at_that_power_factor_per_cm3": {"300 K": 4e+20, "600 K": 7e+20, "900 K": 9e+20}, "seebeck_coefficient_at_that_power_factor_microvolt_per_K": {"300 K": 173, "600 K": 186, "900 K": 193}, "gap_of_these_bands_eV": 1.67}, "ground_state": {"method": "r²SCAN", "program": "dft", "energy_above_hull_meV_per_atom": 36, "magnetic_order": "none"}, "notes_on_the_results": {"notes": ["The bands have a gap of 1.67 eV, against a gap of 1.67 eV without spin–orbit coupling.", "Within 0.3 eV of their top, the valence bands have maxima at a point near k = (0.5, 0.46, −0.5) (2 valleys) and at the zone-boundary point k = (0.5, 0, −0.5) (one valley, 0.24 eV lower). Here k is in the reciprocal axes of the conventional cell. Valleys with a barrier of under 15 meV between them count as one. Where two bands cross, the interpolation can make the crossing look like a valley.", "The sums count the calculated bands' states within 1.2 eV of the band edges, with BoltzTraP2's limit on the Fermi function's argument (fd._FD_XMAX) set to 60. For the second set, our script finds the mean squared velocity at each energy in bins of 0.005 meV, on up to eight randomly shifted k-meshes.", "BoltzTraP2 interpolated the bands from 543 k-points that symmetry leaves distinct, and misses further points near the edges by about 2 meV. The crystal's lattice planes lie up to 10.6 Å apart, so each k-point near a band edge was put on a line of 12 across the zone, at right angles to those planes. As a check, the sums were repeated with lines of half as many, and with a Fourier series that is smoother from one line to the next, each time with other random shifts. That changes the given tables of Seebeck coefficients and conductivities by 5% or less, with a coefficient's size taken as at least 86 μV/K and at most 500. Any that it changes by over 5%, or doesn't give, is null, as is an axis's coefficient wherever its conductivity is. So is any mass or power factor that rests on one, or itself changes by over 10%, or whose best doping isn't settled.", "The undoped values hang on the gap, and the coefficient above all on the assumption that electrons and holes have the same relaxation time. At 900 K they hold only for a perfect crystal, since a real one's defects can outnumber so few carriers. At 300 and 600 K so few carriers cross the gap that they aren't given.", "The values without an axis are for grains of all orientations side by side. In so low a symmetry the axes are the conductivity's principal ones, which are found anew at each doping and temperature. It can conduct under 5% as well along the third as it does at best, so the coefficient there is of little use."]}, "run_times": {"this_property": ["r²SCAN+SOC single point with band energies, 5 runs (22 atoms, 36 k-points): from 31 s (bands at 48 k-points) to 2.9 min (bands at 124 k-points) on 16 vCPUs, summing to 7.3 min.", "BoltzTraP2, band interpolation and Boltzmann transport, 3 runs (22 atoms, 15 bands): from 34 s (339 irreducible k-points) to 38 s (543 irreducible k-points) on 4 vCPUs (Intel Xeon), summing to 1.8 min.", "BoltzTraP2, band interpolation and search for valleys (22 atoms, 15 bands, 302 irreducible k-points): 3 s on 4 vCPUs (AMD EPYC).", "Together these used 2.1 vCPU-hours."]}}